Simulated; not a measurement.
{"formula": "KAlP", "space_group": "C2/m", "property": "spin–orbit splittings at the band edges", "method": {"name": "r²SCAN with spin–orbit coupling", "program": "dft", "known_error": "In our tests on 11 semiconductors with no atom heavier than tellurium, r²SCAN's split-off energies were typically 5% under the measured ones (in Carrier and Wei, arXiv:cond-mat/0403409), while its gaps are usually too narrow, and its spin splittings have had only one test against measurement (Sakano et al., arXiv:1205.3005)."}, "notes": ["The bands, and so the gap, were made self-consistent with spin–orbit coupling, with no atom moved.", "The crystal has an inversion, which with time reversal keeps every level twofold, so no band's spins are split.", "Coordinates of k are in the reciprocal axes of the conventional cell."], "structure": {"cell": {"a": 10.508, "b": 3.911, "c": 8.041, "beta": 119.48}, "sites": [["K", "4i", 0.0685, 0, 0.3628], ["Al", "4i", 0.3511, 0, 0.9562], ["P", "4i", 0.2909, 0, 0.2161]], "relaxed_in": "r²SCAN", "starting_structure": "a calculated one from the Alexandria database"}, "values": {"r²SCAN_gap_without_the_coupling_eV": 0.83, "r²SCAN_gap_with_the_coupling_eV": 0.83, "valence_top_at": "near k = (0.99, 0.13, −0.51)", "conduction_bottom_at": "near k = (0.02, 0, 0.15)", "valence_spin_splitting_meV": 0, "valence_spin_splitting_coefficient_α_eV_Å": 0, "conduction_spin_splitting_meV": 0, "conduction_spin_splitting_coefficient_α_eV_Å": 0}, "ground_state": {"method": "r²SCAN", "program": "dft", "energy_above_hull_meV_per_atom": 38, "magnetic_order": "none"}, "notes_on_the_results": {"notes": ["Without the coupling, neither edge is a threefold level that lies clear of the other bands, so no split-off energy is given.", "The remaining notes are on the crystal's structure and ground state.", "At its size, the gap in r²SCAN is typically 20 to 40% too narrow, by our tests, and can be under half the real one."]}, "run_times": {"this_property": ["r²SCAN+SOC single point with band energies (6 atoms, 108 k-points, with a search for the band edges over many further k-points): 11 s on 16 vCPUs (Intel Xeon)."]}}